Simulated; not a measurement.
{"formula": "SiO2", "space_group": "C2/c", "property": "point defect", "of": {"defect": "Al on Si's site", "site": ["Si", "8f", 0.1666, 0.2518, 0.1533]}, "method": {"name": "HSE06 supercell at one k-point, with the atoms held where r²SCAN left them after a search in PBEsol, and corrected for its size", "program": "VASP 6.6.1, with our DFT code for the band gap and the permittivities, and pydefect 0.10.1 for the correction", "known_error": "Only two deep acceptors' levels were checked, which were 0.06 and 0.13 eV deeper than measured; it binds localised holes less deeply than our study in r²SCAN, by up to 2 eV in the widest gaps."}, "notes": ["Charges from +1 to −1 were calculated, in a supercell of 72 atoms whose images lie 9.7 Å apart. There, at one mean-value k-point, away from Γ, VASP relaxed eleven defect structures with PBEsol, and then, with r²SCAN, the best at each charge that the defect held. A relaxation stops, often at its first step in the second functional, once it is predicted to gain under 4 meV more in the first or 8 meV in the second, and that gain is counted. One that runs out of steps may have up to 50 meV left. The size correction (after Kumagai and Oba) uses a static permittivity of 4.2 to 4.6 by axis. Of two sites it is on the one that is lowest at a charge of −1, by 0.01 eV in PBEsol. Its other charges were started only there, and on another site its levels may differ.", "Only the nearest neighbours are listed, so longer bonds may be left out.", "The remaining notes are on the crystal's structure and ground state.", "The gap in r²SCAN is typically 20 to 30% too narrow, by our tests."], "caution": "Some of these results are doubtful; see the notes after them.", "structure": {"cell": {"a": 13.786, "b": 4.867, "c": 8.708, "beta": 128.84}, "sites": [["Si", "4e", 0, 0.0317, 0.25], ["Si", "8f", 0.1666, 0.2518, 0.1533], ["O", "8f", 0.0638, 0.2249, 0.1853], ["O", "8f", 0.1059, 0.1607, 0.9315], ["O", "8f", 0.2121, 0.4331, 0.6867]], "relaxed_in": "r²SCAN", "starting_structure": "a measured one from the Crystallography Open Database"}, "values": {"host_band_gap_eV": 7.77, "stable_charges": [0, -1], "further_charges_may_be_stable": true, "transition_levels": [{"charges": "0/-1", "above_valence_band_eV": 1.33, "below_conduction_band_eV": 6.44}]}, "ground_state": {"method": "r²SCAN", "program": "our DFT code", "energy_above_hull_meV_per_atom": 0, "magnetic_order": "none"}, "notes_on_the_results": {"notes": ["VASP then ran HSE06 on two of the defect's structures and on the perfect cell, with the atoms held. Those are the states that were stable in r²SCAN or might become so, and the hybrid hasn't tested any other charge. The valence-band top is the perfect cell's highest level, moved by r²SCAN's step from its k-point to the true top, and the gap of 7.8 eV is HSE06's by our DFT code.", "As the Fermi level rises through the gap, the defect's charge goes from 0 to −1. (0/−1) lies 1.33 eV above the valence-band top and 6.44 eV below the conduction-band bottom. No positive state was found to be stable in the gap (but no starting structure put a second hole into the first one's distortion).", "Counting from the valence-band top, the study from r²SCAN's energies, in the same gap, has (0/−1) at 2.55 eV. That study's energy at a charge of 0 isn't plain r²SCAN's, whose self-interaction tends to spread a carrier. The trapped hole's energy is taken from its orbital, as calculated in the same structure without that carrier.", "At a charge of −1, it has 4 O at 1.73 Å, where Si had 4 O at 1.61 Å. At a charge of 0, with one unpaired electron and 75% of the atoms' spin on one O, it has 4 O at 1.69 to 1.87 Å, where Si had 4 O at 1.61 Å.", "With self-interaction taken out, the study in r²SCAN traps a hole 2.55 eV from the valence-band top, at a charge of 0. Methods can differ by half an eV or more on such a carrier, even on one structure.", "HSE06 often makes so wide a gap too narrow, by a few tenths of an eV or, in the widest, by over 2 eV, so levels may lie further from one edge or both than is given, and one just inside the true gap may be missed.", "Another form of this crystal is 2 meV per atom lower, so this one may be unstable to a distortion that this supercell can't hold."]}, "run_times": {"this_property": ["Our DFT code, r²SCAN single point (18 atoms, 45 k-points): 8 s on 4 vCPUs (AMD EPYC).", "Our DFT code, HSE06 single point with band energies (18 atoms, 30 k-points, bands at 1 k-point): 49 s on 16 vCPUs (AMD EPYC).", "Our DFT code, r²SCAN single point with band energies (18 atoms, 108 k-points, bands at 4 k-points): 11 s on 4 vCPUs (AMD EPYC).", "Our DFT code, r²SCAN DFPT Γ-point phonons, permittivity and Born charges with their ground state (18 atoms, 45 k-points, further k-points of its own for the field's response): 22 s on 16 vCPUs (AMD EPYC).", "pydefect, finite-size charge corrections, 21 runs: 2 to 4 s each on 4 vCPUs (Intel Xeon), summing to 56 s.", "Its runs, timed or not, include those on the perfect crystal, and the semilocal search for the defect's structures."]}}